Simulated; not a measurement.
{"formula": "Ni3IrZn", "space_group": "P2_1/c", "property": "electric field gradients and quadrupole couplings", "method": {"name": "r²SCAN", "program": "our DFT code", "known_error": "These runs use our DFT code's usual PAW data, as the ground state did."}, "notes": ["The gradients are for atoms at rest. Vzz is the tensor's principal value of largest size. A coupling is the size of eQVzz/h, for the isotope's tabulated quadrupole moment Q (Stone, IAEA, INDC(NDS)-0833, 2021). A site's number counts its element's sites in the structure's order.", "Spin–orbit coupling is left out, which can move the gradients at and beside Ir. In our tests it moved some heavy elements' by next to nothing, and Bi's in Bi₂Se₃ by over half.", "The gradients are those of the magnetic state, whose order, uneven filling of the orbitals or slight distortion can give a site a gradient or an asymmetry that the structure's symmetry forbids. Where it makes a site's atoms differ, the largest is given. An NQR line leaves out the hyperfine field of that order, which would split it.", "The remaining notes are on the crystal's structure and ground state.", "r²SCAN can give a metal moments that are too large, or that the real one lacks, and can choose the wrong order."], "caution": "Some of these results are doubtful; see the notes after them.", "structure": {"cell": {"a": 5.698, "b": 7.228, "c": 8.066, "beta": 134.63}, "sites": [["Ni", "4e", 0.0093, 0.1256, 0.2544], ["Ni", "4e", 0.3988, 0.1236, 0.0459], ["Ni", "4e", 0.4008, 0.6241, 0.0499], ["Ir", "4e", 0.2003, 0.1244, 0.6549], ["Zn", "4e", 0.2027, 0.6248, 0.6566]], "relaxed_in": "r²SCAN", "starting_structure": "a calculated one from the Alexandria database"}, "values": {"sites": {"Ni1": {"Vzz_1e21_V_per_m2": -1.0, "asymmetry": 0.67, "isotope": "61Ni", "quadrupole_coupling_size_MHz": 3.91, "highest_NQR_line_MHz": 2.1}, "Ni2": {"Vzz_1e21_V_per_m2": -2.72, "asymmetry": 0.55, "isotope": "61Ni", "quadrupole_coupling_size_MHz": 10.6, "highest_NQR_line_MHz": 5.59}, "Ni3": {"Vzz_1e21_V_per_m2": 2.26, "asymmetry": 0.58, "isotope": "61Ni", "quadrupole_coupling_size_MHz": 8.86, "highest_NQR_line_MHz": 4.68}, "Ir": {"Vzz_1e21_V_per_m2": 2.97, "asymmetry": 0.77, "Vzz_axis": "at 30° to its shortest bond (to Ni)", "isotope": "191Ir", "quadrupole_coupling_size_MHz": 58.6, "highest_NQR_line_MHz": 32.1}, "Zn": {"Vzz_1e21_V_per_m2": 2.68, "asymmetry": 0.76, "isotope": "67Zn", "quadrupole_coupling_size_MHz": 7.9, "highest_NQR_line_MHz": 2.18}}}, "ground_state": {"method": "r²SCAN", "program": "our DFT code", "energy_above_hull_meV_per_atom": 22, "magnetic_order": "ferromagnetic"}, "notes_on_the_results": {"notes": ["By Löwdin's projections in our DFT code, Ir's d orbitals hold 8.16 electrons, and dxy + dx²−y² − (dxz + dyz)/2 − dz² is −0.02, with z along the axis of Vzz. These counts move charge from anions to cations, so they compare only between sites with like neighbours, and to about 0.03 electron. A positive imbalance makes Vzz more positive, but uneven p orbitals, which aren't counted, often outweigh it.", "The gradient at Ir is less sure than the known error says.", "The gradient at Ni1, Ni2 and Ni3 is less sure than the known error says. In our repeats of gradients over 0.3 × 10²¹ V/m² that passed our other checks, our DFT code's and VASP's sizes differed by over a quarter at 17 of 48 sites of Ni, against 4% of the sites of most other elements.", "At Ni1, Ni2, Ni3 and Zn, a coarser mesh of k-points may change the gradient by up to a quarter, or by 0.04 × 10²¹ V/m² where it is small."]}, "run_times": {"this_property": ["Our DFT code, r²SCAN single point with electric field gradients (20 atoms, 768 k-points, spin-polarised): 4.3 min on 16 vCPUs (Intel Xeon).", "Our DFT code, r²SCAN single point with electric field gradients on a coarser k-mesh as a check (20 atoms, 360 k-points, spin-polarised): 2.9 min on 16 vCPUs (Intel Xeon).", "Our DFT code, r²SCAN single point (20 atoms, 360 k-points, spin-polarised): 2.6 min on 16 vCPUs (Intel Xeon).", "Together these used 2.6 vCPU-hours."]}}